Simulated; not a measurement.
{"formula": "Sr2In3", "space_group": "Cmce", "property": "orbital make-up of the electronic states", "method": {"name": "r²SCAN, with Löwdin's projections of the states", "program": "our DFT code", "known_error": "In our tests on 61 crystals, our DFT code and VASP agreed within 0.05 eV on a centre and 1 point on a share nine times in ten, but another choice of orbitals often changes a share by 10 to 60% of itself, and typically moves a centre by 0.1 eV, or by 0.3 for an early metal's d and 0.7 for a metal's p."}, "notes": ["Our DFT code projects the states on free atoms' orbitals, made orthogonal by Löwdin's method, and our own script averages over energy, so counts and shares are approximate.", "A shell's centre is the mean energy of the middle 80% of its filled states, over all its element's atoms, and its marks are the means around their 10% and 90% points. Its count includes its share of the bonds, so a formally empty shell has one too.", "Energies are from the Fermi level, and states are counted down to −17 eV. A shell may have gaps between its marks, so its centre is a mean and needn't be a level. Weight in a distant band can pull a mark far out, and the centre too.", "Densities of states are of both spins, and are converged to about 5%, except beside narrow peaks and in dips. Those at the Fermi level are averaged over about 0.1 eV, so beside a steep edge they take in its tail.", "The rest of the states lies in shells that aren't named, such as most elements' outer s, or in no orbital, as between the atoms. Most metals' empty p shells aren't projected on, so their neighbours' counts and shares take in part of that weight.", "The empty d shell of Sr is projected on for the shares, and not for the counts.", "The d shell of Sr is wide enough to take in part of the neighbours' states, so its weight at the Fermi level can be too high.", "These states are calculated without spin–orbit coupling, which would split In 5p."], "caution": "The crystal's structure or ground state is in some doubt; see the notes after the results.", "structure": {"cell": {"a": 6.329, "b": 11.741, "c": 8.771}, "sites": [["Sr", "8f", 0, 0.1549, 0.398], ["In", "4a", 0, 0, 0], ["In", "8e", 0.25, 0.3911, 0.25]], "relaxed_in": "r²SCAN", "starting_structure": "a calculated one from the Alexandria database"}, "values": {"filled_shells": {"In 5s": {"electrons_per_atom": 1.3, "centre_eV": -5.31, "lower_mark_eV": -7.7, "upper_mark_eV": -2.0}, "In 5p": {"electrons_per_atom": 2.6, "centre_eV": -2.04, "lower_mark_eV": -5.9, "upper_mark_eV": -0.4}}, "states_at_the_fermi_level_per_eV_per_atom": 0.5, "mean_states_per_eV_per_atom_in_ranges_from_the_fermi_level": {"−1.5 to 0 eV": 0.61, "−0.3 to 0 eV": 0.53, "0 to 0.3 eV": 0.45, "0 to 1.5 eV": 0.5}, "shares_at_the_fermi_level_percent": {"In 5p": 51, "Sr 4d": 39, "In 5s": 5, "the rest": 5}, "states_at_the_fermi_level_per_eV_per_atom_of_its_element": {"Sr 4d": 0.48, "In 5s": 0.046, "In 5p": 0.42}}, "ground_state": {"method": "r²SCAN", "program": "our DFT code", "energy_above_hull_meV_per_atom": 83, "magnetic_order": "none"}, "notes_on_the_results": {"notes": ["Within 1.5 eV of the Fermi level the density of states, per eV and atom and averaged over about 0.1 eV, is highest (0.80) at −1.25 eV. It stays above half of that from −2.23 to +1.23 eV, which reaches beyond those 1.5 eV. Within 1.5 eV of the Fermi level it is lowest (0.36) at +1.40 eV.", "The remaining notes are on the crystal's structure and ground state.", "Another structure of this formula, one from Alexandria in space group Fdd2, lies 37 meV per atom below the crystal."]}, "run_times": {"this_property": ["Our DFT code, r²SCAN single point with density of states, 2 runs (10 atoms, 196 k-points, 1,152-point k-mesh for the density of states): 26 to 37 s each on 16 vCPUs (AMD EPYC).", "Of these, the runs added for the analysis of the shells (methods run: r²SCAN) used 9.9 vCPU-minutes.", "Of these, the runs added for the analysis of the Fermi level (methods run: r²SCAN) used 6.9 vCPU-minutes.", "A calculation may also rest on runs that weren't added for it."]}}